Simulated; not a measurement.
{"formula": "Mg7Si4O14(OH)2", "space_group": "C2", "property": "relaxed structure and ground state", "method": {"name": "PBE0", "program": "dft", "in_general": "The crystal is relaxed with density functional theory in a plane-wave PAW code, using PBE0, a hybrid functional with a quarter of exact exchange, with spin. DFT starts from a learned potential's guess (PET-MAD or PET-OMat) where that lies near the starting structure, and from the starting structure too where the guess goes far. A few collinear magnetic orders are tried wherever a moment survives, and the relaxation keeps the starting symmetry unless such an order lowers it. All this is at 0 K, for perfectly ordered crystals, without zero-point energy, spin–orbit coupling, a Hubbard U or long-range dispersion forces. Here r²SCAN relaxes each crystal first and searches its magnetic orders. PBE0 then relaxes it again on a coarser k-mesh, and its energy is corrected to the usual mesh by the change that r²SCAN shows between the two. In HSE06, where we tested it, that leaves an error of about 2 meV per atom in an insulator, and up to 20 in a metal. Where both functionals give a crystal no moments and a gap of over 0.15 eV, and r²SCAN shows that the coarser mesh displaces its structure, that is corrected in the same way.", "caveats": ["Real hydrous wadsleyite has its Mg vacancies mostly on one site, at random, with H on the O beside them. This is an ordered model of it."]}, "values": {"volume_Å3_per_atom": 9.31, "density_g_per_cm3": 3.32, "formation_energy_eV_per_atom": -2.712, "band_gap_eV": 7.18, "least_direct_gap_eV": 7.18, "magnetic_order": "none"}, "structure": {"cell": {"a": 10.205, "b": 11.601, "c": 5.667, "beta": 126.41}, "sites": [["Mg", "2a", 0, 0, 0], ["Mg", "2a", 0, 0.2696, 0], ["Mg", "2b", 0, -0.0084, 0.5], ["Mg", "4c", 0.2208, 0.6346, 0.9798], ["Mg", "4c", 0.2269, 0.3787, -0.0527], ["H", "4c", 0.0667, 0.1682, 0.4104], ["Si", "4c", 0.1375, 0.5059, 0.3819], ["Si", "4c", 0.1345, 0.7613, 0.3892], ["O", "4c", 0.011, 0.4012, 0.2514], ["O", "4c", 0.0051, 0.8689, 0.2539], ["O", "4c", 0.0186, 0.1287, 0.7685], ["O", "4c", 0.0355, 0.6332, 0.2882], ["O", "4c", 0.2489, 0.5076, 0.2597], ["O", "4c", 0.2511, 0.5091, 0.7429], ["O", "4c", 0.2412, 0.7546, 0.2644], ["O", "4c", 0.2477, 0.7603, 0.7495]], "relaxed_in": "PBE0", "starting_structure": "a guess, made by putting two H in place of one Mg in eight in wadsleyite from the Crystallography Open Database", "before_relaxation": {"space_group": "C2", "cell": {"a": 10.033, "b": 11.438, "c": 5.7, "beta": 124.62}, "sites": [["Mg", "2a", 0, 0, 0], ["Mg", "2a", 0, 0.245, 0], ["Mg", "2b", 0, 0, 0.5], ["Mg", "4c", 0.2203, 0.6225, 0.9703], ["Mg", "4c", 0.25, 0.3725, 0], ["H", "4c", 0.0591, 0.1629, 0.3849], ["Si", "4c", 0.1331, 0.4923, 0.3831], ["Si", "4c", 0.1331, 0.7527, 0.3831], ["O", "4c", 0.0054, 0.3827, 0.2554], ["O", "4c", 0.0054, 0.8623, 0.2554], ["O", "4c", 0.0331, 0.1225, 0.7831], ["O", "4c", 0.0331, 0.6225, 0.2831], ["O", "4c", 0.2425, 0.4951, 0.2538], ["O", "4c", 0.2425, 0.4951, 0.7312], ["O", "4c", 0.2425, 0.7499, 0.2538], ["O", "4c", 0.2425, 0.7499, 0.7312]]}}, "notes_on_the_results": {"notes": ["Relaxed Mg₇Si₄O₁₄(OH)₂: space group C2, 29 atoms in the primitive cell, 9.31 Å³ per atom, 3.32 g/cm³", "Neighbours: Mg1 and Mg3 have 6 O at 2.01 to 2.13 Å [MgO₆ octahedron, angles 83 to 98°]. Mg2, Mg4 and Mg5 have 6 O at 2.00 to 2.29 Å [MgO₆ octahedron, uneven bonds, angles 79 to 109°]. H has 1 O at 0.97 Å, and faces 1 O at 1.99 Å (O–H···O 169°). Si1 and Si2 have 4 O at 1.60 to 1.70 Å [SiO₄ tetrahedron, angles 103 to 113°]. O1 and O7 have 1 Si at 1.60 to 1.61 Å and 2 Mg at 2.00 to 2.05 Å. O2, O5, O6 and O8 have 1 Si at 1.64 to 1.65 Å and 3 Mg at 2.01 to 2.29 Å. O3 has 1 H at 0.97 Å and 4 Mg at 2.07 to 2.17 Å. O4 has 2 Si at 1.69 and 1.70 Å (122° apart) and 1 Mg at 2.11 Å. The shortest Mg–Mg distance is 2.81 Å, Si–Si 2.96 Å and Mg–Si 3.13 Å.", "DFT ends in this structure both from the starting structure and from a learned potential's guess. Those two relaxations were in r²SCAN, from whose result PBE0 went on.", "Formation energy: −2.712 eV per atom, from hcp Mg (space group P6_3/mmc), H₂ molecules, Si (space group Fd-3m) and O₂ molecules.", "Magnetism: no moments.", "r²SCAN had relaxed the crystal to 9.30 Å³ per atom.", "Band gap (PBE0): 7.18 eV, direct, at Γ. On this structure r²SCAN's gap is 5.37 eV, and direct."]}, "run_times": {"this_calculation": ["The learned potential PET-MAD, first guess at the structure, which DFT may not use (29 atoms): 25 s on 4 vCPUs (AMD EPYC).", "r²SCAN single point, 4 runs (29 atoms): from 9 s (36 k-points, spin-polarised) to 24 s (168 k-points) on 16 vCPUs, summing to 69 s.", "r²SCAN single point (29 atoms, 12 k-points): 10 s on 4 vCPUs (Intel Xeon).", "r²SCAN relaxation, 2 runs (29 atoms): 8 s (36 k-points, 4 steps) and 11 s (24 k-points, 6 steps) on 16 vCPUs (AMD EPYC).", "PBE0 relaxation (29 atoms, 12 k-points, 4 steps): 50 s on 16 vCPUs (AMD EPYC).", "r²SCAN single point with band energies, 2 runs (29 atoms, 36 k-points): 8 s (bands at 23 k-points) and 22 s (bands at 65 k-points) on 16 vCPUs.", "PBE0 single point with band energies (29 atoms, 24 k-points, bands at 1 k-point): 30 s on 16 vCPUs (AMD EPYC).", "Together these used 55 vCPU-minutes."]}}